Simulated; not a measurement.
{"formula": "Na3WO4Cl", "space_group": "P4/nmm", "property": "relaxed structure and ground state", "method": {"name": "SCAN", "program": "VASP 6.6.1", "in_general": "The crystal is relaxed with density functional theory in VASP, a plane-wave PAW code, using SCAN, a meta-GGA functional, with spin. DFT starts from a learned potential's guess (PET-MAD or PET-OMat) where that lies near the starting structure, and from the starting structure too where the guess goes far. A few collinear magnetic orders are tried wherever a moment survives, and the relaxation keeps the starting symmetry unless such an order lowers it. All this is at 0 K, for perfectly ordered crystals, without zero-point energy, spin–orbit coupling, a Hubbard U or long-range dispersion forces. VASP gives the energies, forces and stresses, and our own optimiser moves the atoms and the cell, with the stress corrected for the finite cutoff."}, "values": {"volume_Å3_per_atom": 16.12, "density_g_per_cm3": 4.03, "formation_energy_eV_per_atom": -2.292, "band_gap_eV": 5.28, "least_direct_gap_eV": 5.32, "magnetic_order": "none"}, "structure": {"origin_choice": 2, "cell": {"a": 7.419, "c": 5.271}, "sites": [["Na", "2c", 0.25, 0.25, 0.3514], ["Na", "4d", 0, 0, 0], ["W", "2b", 0.75, 0.25, 0.5], ["O", "8i", 0.25, 0.5587, 0.2969], ["Cl", "2c", 0.25, 0.25, 0.8367]], "relaxed_in": "SCAN", "starting_structure": "a measured one from the Crystallography Open Database", "before_relaxation": {"space_group": "P4/nmm", "origin_choice": 2, "cell": {"a": 7.518, "c": 5.36}, "sites": [["Na", "2c", 0.25, 0.25, 0.3603], ["Na", "4d", 0, 0, 0], ["W", "2b", 0.75, 0.25, 0.5], ["O", "8i", 0.25, 0.5611, 0.3019], ["Cl", "2c", 0.25, 0.25, 0.8435]]}}, "measured": ["Measured at an unlisted temperature: a = 7.518 Å and c = 5.360 Å (Han et al., Journal of Solid State Chemistry, 2016; COD 1561544). The relaxed volume is 4.2% smaller. In the measured cell, the relaxed fractional coordinates put every atom within 0.05 Å of its measured place."], "notes_on_the_results": {"notes": ["Relaxed Na₃WO₄Cl: space group P4/nmm, 18 atoms in the primitive cell, 16.12 Å³ per atom, 4.03 g/cm³", "Neighbours: Na1 has 4 O at 2.31 Å and 2 Cl at 2.56 and 2.71 Å [NaO₄Cl₂ octahedron, angles 83 to 97°]. Na2 has 4 O at 2.47 Å and 2 Cl at 2.76 Å [NaO₄Cl₂ octahedron, angles 79 to 101°]. W has 4 O at 1.78 Å [WO₄ tetrahedron]. O has 1 W at 1.78 Å and 3 Na (1 at 2.31 and 2 at 2.47 Å). Cl has 6 Na (1 at 2.56, 1 at 2.71 and 4 at 2.76 Å). The shortest Na–Na distance is 3.21 Å and Na–W 3.72 Å.", "Formation energy: −2.292 eV per atom, from bcc Na (space group Im-3m), bcc W (space group Im-3m), O₂ molecules and Cl₂ molecules.", "Magnetism: no moments survive from a start with parallel spins.", "Band gap (SCAN): 5.28 eV, indirect, from Z to Γ. The least direct gap is 5.32 eV, at Γ."]}, "run_times": {"this_calculation": ["VASP, SCAN single point, 2 runs (18 atoms): 5.3 min (72 k-points) and 20 min (16 k-points, spin-polarised, light settings) on 4 vCPUs (AMD EPYC).", "The learned potential PET-OMat, finite-difference Hessian to precondition DFT's relaxation (18 atoms): 10 s on 4 vCPUs (AMD EPYC).", "VASP, SCAN relaxation (18 atoms, 16 k-points, 6 steps): 9.4 min on 16 vCPUs (AMD EPYC).", "VASP, SCAN single point with band energies (18 atoms, 45 k-points, bands at 61 k-points): 6.2 min on 16 vCPUs (AMD EPYC).", "Together these used 5.9 vCPU-hours."]}}